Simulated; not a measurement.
{"layers_of": "P", "formula": "P", "series": "Only the coverage changes.", "face": "RhAl(110)", "about": "Part of a network of reactions for the thermal atomic layer deposition of RhAl on itself. The slab was cut from the crystal at rev-vdW-DF2's lattice (a = 2.990 Å), and is 6.4 Å thick, with its lowest 50% of atoms held and Al and Rh outermost. In rev-vdW-DF2 it had the lowest surface energy of 8 endings of 5 low-index faces that aren't polar, each in its smallest cell, at chemical potentials midway between those of the film's equilibria with its two neighbouring solids. In rev-vdW-DF2's tests of this slab with Cl, CO and an adatom, a finer k-mesh than the energies' moved an energy of adsorption by up to 0.04 eV (2.3%), a wider cell (where the site was the same) by 0.009 eV (0.5%), and more held layers by 0.06 eV (3.7%), where the percentages are of those energies' mean size.", "method": "Plane-wave PAW DFT in our DFT code. rev-vdW-DF2 made the structures and vibrations, from starts that learned potentials proposed, and r²SCAN+rVV10, optB88-vdW and RPBE are single points on those structures. optB88-vdW is close kin to rev-vdW-DF2, so their agreement shows little. RPBE has no dispersion, so it binds large fragments too weakly, to the slab and to each other. A star marks what is adsorbed. Energies are electronic, with no zero-point energy unless they say so. PET-MAD ran with D3 dispersion. The slab is Al32Rh32, with its lowest 32 atoms held, in a cell of 1.01 nm² by 22.5 Å, with a dipole correction. Its k-mesh is 2×2 shifted for structures and 3×3 for energies, which are extrapolated from a Gaussian smearing of 0.2 eV. Each energy had a search for lower electronic states. rev-vdW-DF2's also tested for a magnet, and the other methods have spin only where it found one. Each layer is the lowest that was found with every copy whole and touching the slab, and with no atom of the slab over about 1.8 Å from its site. It has to repeat with the cell, so an order that doesn't fit is missed. Copies may not come within bonding distance, of about 1.25 single bonds, except by metal, Si or B atoms, or as bare P. Nothing here tests a layer against breaking up, or against a compound of the film.", "known_errors": ["Against 9 binding energies of H, O and small molecules on Ru, Rh and Ir, derived from measurements, the mean absolute error was 0.33 eV (29% of the mean size) in rev-vdW-DF2, 0.49 (43%) in r²SCAN+rVV10, 0.33 (29%) in optB88-vdW and 0.29 (25%) in RPBE. In rev-vdW-DF2, all of them were too strong. RPBE's error is mostly that of NH₃ and two alkanes, which it binds too weakly or not at all. In rev-vdW-DF2, 7 differences between them of over 0.2 eV (0.61 on average) were 25% off, and 100% had the right sign. So rev-vdW-DF2 missed our pass mark (0.2 eV and 25%, with differences under 50% off and 85% right in sign). Trends between faces are barely tested. No measured case had a halogen, a precursor or a large ligand, or was on Mo or a compound.", "Against the 7 densest layers seen in vacuum on Ru and Rh, the mean absolute error was 0.10 of a layer (17% of the mean size) in rev-vdW-DF2, 0.14 (23%) in r²SCAN+rVV10, 0.10 (17%) in optB88-vdW and 0.08 (14%) in RPBE. Ours end where one more molecule binds by under 30 kT, partly at assumed temperatures, and Cl's and Br's were 56% and 31% too dense in rev-vdW-DF2, though slow sticking may limit the measured ones. Against 2 measured falls of binding with coverage on Ru, the mean absolute error was 0.18 eV (41% of the mean size) in rev-vdW-DF2, 0.15 (34%) in r²SCAN+rVV10, 0.18 (40%) in optB88-vdW and 0.07 (16%) in RPBE. So rev-vdW-DF2 met our pass mark (20% in the layers, and 0.2 eV and 50% in the falls). No measured case was of a large ligand, or on Mo or a compound.", "For 42 random fragments and faces, a search twice as long from another seed differed by 0.010 eV a copy on average over 216 counts (4% of their mean change with coverage), and 0.24 at worst, where no atom of the slab had moved by over 0.8 Å. Where one had, it was 0.037 eV a copy on average over 69 counts (11% of their mean change with coverage), and 0.23 at worst.", "In 54 random cases with no spin in the narrower cells, VASP's r²SCAN+rVV10 gave the changes in a copy's mean energy with coverage within 0.011 eV of this program's on average (2.4% of their mean size), and 0.05 eV at worst."], "search": "At each count the learned potential PET-MAD began 64 to 96 relaxations, of ordered and random arrangements and of changes to the lowest. Another learned potential also ranked the lowest, with short anneals. DFT relaxed up to 4 of each count, and a lower one may exist.", "reaction": "PH3(g) → P* + 1.5 H2(g)", "how_to_read": "A further copy's energy is the mean for those added since the row before. Structures have z from the clean slab's highest atom. Only the last listed copy vibrates, with everything else still, and it needn't be a typical one.", "clean_face_in_rev-vdW-DF2": {"sides_Å": [[10.36, 0.0], [-3.45, 9.76]], "repeats_of_its_smallest_cell": 8, "work_function_eV": 5.05, "highest_atoms_Å": "Al 6.90 6.10 -2.19; Al 1.73 6.10 -2.19; Al 5.18 3.66 -2.19; Al 8.63 1.22 -2.19; Al 0.00 3.66 -2.19; Al 3.45 1.22 -2.19; Al 3.45 8.54 -2.19; Al -1.73 8.54 -2.19; Rh 4.32 6.10 -2.25; Rh -0.86 6.10 -2.25; Rh 2.59 3.66 -2.25; Rh 6.04 1.22 -2.25; Rh 7.77 3.66 -2.25; Rh 0.86 1.22 -2.25; Rh 0.86 8.54 -2.25; Rh 6.04 8.54 -2.25; Al 5.18 7.32 0.00; Al 0.00 7.32 0.00; Al 3.45 4.88 0.00; Al 6.91 2.44 0.00; Al -1.72 4.88 0.00; Al 1.73 2.44 0.00; Al 5.18 0.00 0.00; Al 0.00 0.00 0.00; Rh 6.04 4.88 -0.18; Rh 0.87 4.88 -0.19; Rh 4.32 2.44 -0.19; Rh 7.77 0.00 -0.19; Rh -0.86 2.44 -0.18; Rh 2.59 0.00 -0.19; Rh 2.59 7.32 -0.19; Rh -2.59 7.32 -0.19"}, "layers": [{"copies": 1, "per_nm²": 1.0, "in_rev-vdW-DF2": {"copies_by_their_bonds": {"P to 2 Al and 2 Rh": 1}, "bonds_to_the_slab_Å": {"P–Al": "2.32", "P–Rh": "2.60"}, "mean_bader_charge_e": -1.04, "work_function_eV": 5.14, "largest_move_of_a_slab_atom_Å": 0.25, "the_last_copy's_wavenumbers_cm-1": "109 281 291", "structure_Å": "P 6.04 8.54 1.49"}}, {"copies": 4, "per_nm²": 4.0, "in_rev-vdW-DF2": {"copies_by_their_bonds": {"P to 1 Al and 2 Rh": 4}, "bonds_to_the_slab_Å": {"P–Al": "2.37", "P–Rh": "2.46"}, "to_the_nearest_other_copy_Å": "2.42", "contacts_of_bonding_length_between_copies": {"P–P": 2}, "mean_bader_charge_e": -0.37, "work_function_eV": 5.32, "largest_move_of_a_slab_atom_Å": 0.35, "the_last_copy's_wavenumbers_cm-1": "170 200 306", "structure_Å": "P 4.43 4.19 1.69; P 9.36 0.70 1.69; P -2.47 9.07 1.69; P 2.46 5.59 1.69"}}, {"copies": 6, "per_nm²": 5.9, "in_rev-vdW-DF2": {"copies_by_their_bonds": {"P to 1 Al and 1 Rh": 4, "P to 1 Al and 2 Rh": 2}, "bonds_to_the_slab_Å": {"P–Al": "2.37 to 2.71", "P–Rh": "2.38 to 2.47"}, "to_the_nearest_other_copy_Å": "2.25 to 2.43", "contacts_of_bonding_length_between_copies": {"P–P": 5}, "mean_bader_charge_e": -0.24, "work_function_eV": 5.18, "largest_move_of_a_slab_atom_Å": 0.35, "the_last_copy_is_bonded": "P to 1 Al and 2 Rh", "the_last_copy's_wavenumbers_cm-1": "168 198 306", "structure_Å": "P 2.02 0.84 2.06; P 1.41 4.02 2.05; P 0.12 2.19 2.06; P 3.32 2.67 2.05; P 6.17 6.62 1.69; P 4.19 8.02 1.69"}}, {"copies": 8, "per_nm²": 7.9, "in_rev-vdW-DF2": {"copies_by_their_bonds": {"P to 2 Al and 1 Rh": 4, "P to 1 Al and 1 Rh": 4}, "bonds_to_the_slab_Å": {"P–Al": "2.57 to 2.96", "P–Rh": "2.35 to 2.40"}, "to_the_nearest_other_copy_Å": "2.25", "contacts_of_bonding_length_between_copies": {"P–P": 8}, "mean_bader_charge_e": -0.17, "work_function_eV": 5.0, "largest_move_of_a_slab_atom_Å": 0.19, "the_last_copy_is_bonded": "P to 2 Al and 1 Rh", "the_last_copy's_wavenumbers_cm-1": "228 246 271", "structure_Å": "P 10.21 1.84 2.10; P 5.49 9.75 1.95; P 2.99 6.22 1.95; P 1.66 4.41 2.10; P 7.36 8.42 1.95; P 4.87 4.89 1.95; P 3.60 3.04 2.10; P -1.67 10.24 2.10"}}, {"copies": 10, "per_nm²": 9.9, "in_rev-vdW-DF2": {"copies_by_their_bonds": {"P to 1 Al and 2 Rh": 6, "P to 2 Al and 1 Rh": 2, "P to 1 Al and 1 Rh": 2}, "bonds_to_the_slab_Å": {"P–Al": "2.37 to 2.96", "P–Rh": "2.39 to 2.55"}, "to_the_nearest_other_copy_Å": "2.16 to 2.41", "contacts_of_bonding_length_between_copies": {"P–P": 8}, "mean_bader_charge_e": -0.27, "work_function_eV": 5.15, "largest_move_of_a_slab_atom_Å": 0.26, "the_last_copy_is_bonded": "P to 1 Al and 2 Rh", "the_last_copy's_wavenumbers_cm-1": "178 208 311", "structure_Å": "P -0.95 8.01 1.80; P 6.92 4.26 2.14; P 0.72 3.16 1.79; P 6.18 7.49 2.08; P 5.16 5.51 2.14; P 2.68 1.76 1.80; P 5.90 2.27 2.08; P 4.06 8.39 1.80; P 8.02 1.38 1.80; P 1.00 6.61 1.79"}}, {"copies": 12, "per_nm²": 11.9, "in_rev-vdW-DF2": {"copies_by_their_bonds": {"P to 1 Al and 1 Rh": 4, "P to 2 Al and 1 Rh": 4, "P to 1 Al and 2 Rh": 4}, "bonds_to_the_slab_Å": {"P–Al": "2.48 to 2.95", "P–Rh": "2.39 to 2.60"}, "to_the_nearest_other_copy_Å": "2.16 to 2.32", "contacts_of_bonding_length_between_copies": {"P–P": 12}, "mean_bader_charge_e": -0.23, "work_function_eV": 4.91, "largest_move_of_a_slab_atom_Å": 0.25, "the_last_copy_is_bonded": "P to 1 Al and 2 Rh", "the_last_copy's_wavenumbers_cm-1": "167 251 293", "structure_Å": "P -0.97 7.14 2.09; P 6.92 4.26 2.14; P 0.58 3.53 1.80; P 0.02 9.14 2.14; P 6.15 7.51 2.09; P 1.70 0.62 2.14; P 5.15 5.51 2.14; P 2.70 2.63 2.09; P 5.93 2.25 2.09; P 4.03 8.41 1.80; P 8.05 1.36 1.80; P 1.14 6.24 1.80"}}, {"copies": 14, "per_nm²": 13.8, "in_rev-vdW-DF2": {"copies_by_their_bonds": {"P to 1 Al and 2 Rh": 8, "P to 1 Rh": 4, "P to 1 Al and 1 Rh": 2}, "bonds_to_the_slab_Å": {"P–Al": "2.42 to 2.94", "P–Rh": "2.44 to 2.89"}, "to_the_nearest_other_copy_Å": "2.20 to 2.22", "contacts_of_bonding_length_between_copies": {"P–P": 14}, "mean_bader_charge_e": -0.21, "work_function_eV": 4.42, "largest_move_of_a_slab_atom_Å": 0.16, "the_last_copy_is_bonded": "P to 1 Rh", "the_last_copy's_wavenumbers_cm-1": "201 319 325", "structure_Å": "P 4.76 9.02 2.26; P 6.49 4.14 2.27; P -2.41 9.17 1.98; P 2.59 8.70 1.93; P 4.31 3.81 1.93; P 1.46 4.80 2.31; P 1.19 6.94 1.90; P -0.68 4.28 1.98; P 7.85 1.44 2.06; P -0.27 9.68 2.31; P 2.92 2.06 1.90; P -0.41 2.11 2.29; P 6.12 6.32 2.06; P -2.13 6.99 2.29"}}, {"copies": 15, "per_nm²": 14.8, "in_rev-vdW-DF2": {"copies_by_their_bonds": {"P to 1 Al and 1 Rh": 9, "P to 1 Rh": 4, "P to 1 Al": 1, "P to 1 Al and 2 Rh": 1}, "bonds_to_the_slab_Å": {"P–Al": "2.40 to 2.96", "P–Rh": "2.40 to 2.80"}, "to_the_nearest_other_copy_Å": "2.16 to 2.23", "contacts_of_bonding_length_between_copies": {"P–P": 16}, "mean_bader_charge_e": -0.18, "work_function_eV": 4.71, "largest_move_of_a_slab_atom_Å": 0.21, "the_last_copy_is_bonded": "P to 1 Al and 1 Rh", "the_last_copy's_wavenumbers_cm-1": "213 277 309", "structure_Å": "P 2.56 0.55 2.20; P -0.06 4.97 2.21; P 4.76 1.05 2.11; P -0.21 -0.09 2.75; P 2.09 7.48 2.35; P 4.22 7.56 1.96; P 8.05 2.59 2.05; P -0.93 8.11 1.95; P 7.40 4.76 2.10; P 7.97 -0.06 2.26; P -3.07 7.63 2.17; P 3.89 3.05 2.29; P 2.08 5.30 2.05; P 5.21 4.87 2.25; P -0.08 2.73 2.18"}}, {"copies": 16, "per_nm²": 15.8, "in_rev-vdW-DF2": {"copies_by_their_bonds": {"P to 1 Rh": 6, "P to 1 Al and 1 Rh": 4, "P to 2 Al and 1 Rh": 2, "P to 1 Al": 2, "P to 1 Al and 2 Rh": 2}, "bonds_to_the_slab_Å": {"P–Al": "2.42 to 2.96", "P–Rh": "2.44 to 2.72"}, "to_the_nearest_other_copy_Å": "2.15 to 2.23", "contacts_of_bonding_length_between_copies": {"P–P": 24}, "mean_bader_charge_e": -0.19, "work_function_eV": 4.87, "largest_move_of_a_slab_atom_Å": 0.2, "the_last_copy_is_bonded": "P to 1 Rh", "the_last_copy's_wavenumbers_cm-1": "192 310 337", "structure_Å": "P 9.06 2.29 2.32; P 2.56 7.57 2.31; P 4.29 2.68 2.31; P 7.33 7.17 2.32; P 5.04 5.15 2.15; P 1.95 0.03 2.23; P -0.96 7.68 1.97; P 6.47 2.36 2.83; P 8.95 0.07 2.12; P 2.29 5.44 1.84; P 4.02 0.56 1.84; P 7.23 4.95 2.12; P 4.74 7.24 2.83; P 0.77 2.80 1.98; P 6.77 0.26 2.14; P 0.22 4.92 2.23"}}], "denser_layers": "With 17 copies PET-MAD's relaxations left no such layer: a copy rose out of contact with the slab (31 starts); one of the slab's atoms left its site (1 start). DFT didn't try that count. So the last row is where the search ended, and a real layer may saturate before or after it.", "run_times": ["a search for a fragment's layers with the learned potential PET-MAD (82 atoms): 1,605 s on 16 vCPUs (AMD EPYC).", "anneals by molecular dynamics, and relaxations with a learned potential, and not DFT, 9 runs (65 to 80 atoms): 91 to 131 s each on one shared H100.", "relaxations with a learned potential, and not DFT, 9 runs (65 to 80 atoms): 1 to 2 s each on one shared H100.", "rev-vdW-DF2 relaxation of a slab in our DFT code, 36 runs (64 to 80 atoms): 21 to 190 s each on 16 vCPUs (AMD EPYC, Intel Xeon).", "rev-vdW-DF2 single point on a slab in our DFT code, with a search for lower electronic states, 11 runs (64 to 80 atoms): 12 to 265 s each on 16 vCPUs (AMD EPYC).", "r²SCAN+rVV10 single point on a slab in our DFT code, with a search for lower electronic states, 10 runs (64 to 80 atoms): 55 to 317 s each on 16 vCPUs (AMD EPYC, Intel Xeon).", "optB88-vdW single point on a slab in our DFT code, with a search for lower electronic states, 10 runs (64 to 80 atoms): 19 to 49 s each on 16 vCPUs (AMD EPYC).", "RPBE single point on a slab in our DFT code, with a search for lower electronic states, 10 runs (64 to 80 atoms): 16 to 34 s each on 16 vCPUs (AMD EPYC).", "rev-vdW-DF2 force constants of an adsorbate by finite differences in our DFT code, 9 runs (65 to 80 atoms): 70 to 111 s each on 16 vCPUs (AMD EPYC)."]}